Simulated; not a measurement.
{"formula": "Ba2BiAs2", "space_group": "Immm", "property": "optical response and colour of a metal", "method": {"name": "r²SCAN+rVV10", "program": "dft", "known_error": "In our tests on 21 metals, its reflectance near 633 nm missed the measured one by 4 percentage points in the median, but by 19 to 28 in copper, TiN and AuAl₂, and in an earlier test by 38 in VN."}, "notes": ["The spectrum is that of independent particles, without local fields or spin–orbit coupling. The free electrons' damping isn't calculated, but taken as 0.1 eV. The transitions between bands are smeared by 0.1 eV, and their lifetimes, which would smooth peaks and dips, are left out.", "The lowest plasmon is taken as the first energy at which ε₁ rises through zero with an ε₂ under 2, or under 5 if that zero is sharp. The strongest peak of energy loss can lie far higher. Over 8 eV ε₁ often grazes zero, so the plasmon can be many eV wide, and another zero could have counted. Its energy hasn't been tested against measurement."], "structure": {"cell": {"a": 4.712, "b": 6.89, "c": 9.685}, "sites": [["Ba", "4i", 0, 0, 0.286], ["Bi", "2b", 0, 0.5, 0.5], ["As", "4g", 0, 0.3082, 0]], "relaxed_in": "r²SCAN+rVV10", "starting_structure": "a guess, made by putting other elements into another crystal's structure, and relaxing or resizing it with learned potentials"}, "values": {"unscreened_plasma_energy_of_free_electrons_eV": 3.91, "least_unscreened_plasma_energy_over_polarisations_eV": 1.02, "polarisation_of_plasmon_and_onset": "along b", "lowest_plasmon_eV": 10.37, "interband_onset_eV": null, "reflectance_percent": {"450 nm": 42, "550 nm": 43, "633 nm": 47, "650 nm": 47}, "permittivity_at_633_nm": {"ε1": 2.5, "ε2": 11}, "dip_in_reflectance": {"wavelength_nm": 490, "reflectance_percent": 40}, "interband_ε2": {"0.5 eV": 9.1, "0.75 eV": 7.7, "1 eV": 11, "1.25 eV": 17, "1.5 eV": 14, "2 eV": 10, "3 eV": 12, "5 eV": 6.5}, "colour_CIELAB": {"L*": 72, "a*": 3, "b*": 2, "C*": 4}, "sunlight_absorbed_by_an_opaque_piece_percent": 54, "daylight_through_a_10_nm_film_percent": 37, "width_of_hyperbolic_range_eV": 0.19, "absorption_of_a_small_sphere_in_water_um2_per_um3": {"400 to 700 nm": 15, "700 to 1350 nm": 4.4}, "mean_interband_ε2_from_800_to_2500_nm": 12}, "ground_state": {"method": "r²SCAN+rVV10", "program": "dft", "energy_above_hull_meV_per_atom": 27, "magnetic_order": "none"}, "notes_on_the_results": {"notes": ["A reflectance is a flat surface's at normal incidence, and the colour is that of its mirror reflection in daylight. They and ε are means over polarisations. The film is free-standing, and the sunlight is AM1.5G. The sphere is far smaller than the wavelength, and a value for a range is a mean over photon energy. The dip is the lowest clear local minimum from 390 to 750 nm, and its place is only rough.", "The crystal is so anisotropic that the film is calculated from the whole tensor of ε, and not from its mean. The film's value is the daylight that passes through flat grains which are much wider than the wavelength, averaged over all their orientations, for unpolarised light that falls face on. A single crystal 10 nm thick would pass 32 to 42%, depending on its orientation. A film whose grains are far smaller than its thickness would pass 37%, by Bruggeman's effective medium. We haven't tested either model of the grains against a measured film, and grains of a size between them can give a value outside both.", "The free electrons' plasma energy is 3.91 eV (3.1 along a, 5.9 along b and 1.0 along c). The plasmon is given for light polarised along b, where the crystal conducts best. With the transitions between bands, the lowest plasmon lies at 10.37 eV, where that polarisation's ε₁ rises through zero and ε₂, with the free electrons' part, is 0.75.", "Up to 8 eV, the mean ε₂ of the transitions between bands has local peaks of 17 at 1.3 eV and 12 at 3.1 eV. For light polarised along b, the ε₂ of the transitions between bands is already over 1 at 0.3 eV, the lowest energy that is looked at, so no onset is given. A clear window, in which it stays under 1 just above the plasmon, is looked for only where the plasmon lies under 5 eV.", "At 633 nm, by axis, ε is 6.0 + 13i along a, −9.9 + 14i along b and 11 + 6.4i along c. Depending on the polarisation, it reflects 41% along a, 65% along b and 34% along c, a contrast of 32 points by the unrounded values.", "The absorption of a small sphere of it in water has no strong, clear peak between 0.5 and 5 eV, but rises to 73 μm² per μm³ by 5 eV. The sphere's plasmon needs ε₁ near −3.5 and a small ε₂.", "From 0.65 eV to 0.84 eV the crystal is hyperbolic: ε₁ is negative for one polarisation and positive for another, and in both larger in size than ε₂. The loss matters least at 0.76 eV, where ε is 3.4 + 9.3i along a, −32 + 20i along b and 6.8 + 4.2i along c. Its lower end is set by the positive ε₁, and just beyond it ε is 5.4 + 5.7i along c. Its upper end is set by the negative ε₁, and just beyond it ε is −20 + 21i along b."]}, "run_times": {"this_property": ["r²SCAN+rVV10 single point with independent-particle optics (5 atoms, 540 k-points, 87 bands, k·p interpolation between the k-points): 85 s on 4 vCPUs (AMD EPYC)."]}}